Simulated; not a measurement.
{"formula": "Rb2TiTeO6", "space_group": "R3", "property": "Bader charges", "method": {"name": "r²SCAN, with Bader's analysis of the density", "program": "our DFT code", "known_error": "In our tests on over 100 crystals, our DFT code's and VASP's mean charges of an element differed by 0.01 e in the median, and by about 0.3 e at most, in perchlorates, where our DFT code's match a calculation with all the electrons."}, "notes": ["A Bader charge is not an oxidation state: in a salt it's usually smaller, and in an alloy it also counts how the atoms share the space.", "Our own script averages the atoms' charges, and gives any maximum of the density on a bond between two like atoms of a non-metal or metalloid to those atoms.", "The values leave out spin–orbit coupling.", "The remaining notes are on the crystal's structure and ground state.", "The gap in r²SCAN is typically 20 to 30% too narrow, by our tests."], "structure": {"cell": {"a": 5.356, "c": 19.239}, "sites": [["Rb", "3a", 0, 0, 0], ["Rb", "3a", 0, 0, 0.2756], ["Ti", "3a", 0, 0, 0.4733], ["Te", "3a", 0, 0, 0.8009], ["O", "9b", 0.0818, 0.3353, 0.4114], ["O", "9b", 0.0808, 0.7382, 0.5276]], "relaxed_in": "r²SCAN", "starting_structure": "a calculated one, made by putting other elements into a structure from the Materials Project or the Crystallography Open Database and relaxing it with the learned potential PET-OMat"}, "values": {"mean_charges_e": {"Rb": 0.87, "Ti": 2.34, "Te": 3.37, "O": -1.24}, "mean_basin_volumes_Å3": {"Rb": 23.7, "Ti": 7.2, "Te": 9.1, "O": 15.5}}, "ground_state": {"method": "r²SCAN", "program": "our DFT code", "energy_above_hull_meV_per_atom": 9, "magnetic_order": "none"}, "run_times": {"this_property": ["Our DFT code, r²SCAN single point with Bader charges (10 atoms, 245 k-points): 28 s on 4 vCPUs (Intel Xeon)."]}}